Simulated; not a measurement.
{"formula": "YSi2", "space_group": "I4_1/amd", "property": "dilute substitutional solute", "of": {"solute": "W"}, "method": {"name": "r²SCAN supercell, relaxed in a fixed cell and corrected for its strain", "program": "dft", "known_error": "In pure non-magnetic metals, plain r²SCAN missed 22 measured heats of solution by 0.13 eV on average and up to 0.5, 32 changes of volume by 0.6 Å³ and up to 3.8, with transition metals' the worst, and 18 bindings with a vacancy by 0.07 eV and up to 0.2, and all three heats at saturation were 0.3 to 0.7 eV too high; no compound was checked."}, "notes": ["One atom of W took the place of one of Si or Y in a supercell of 54 atoms that repeats every 11.1 Å, and the atoms were relaxed in the fixed cell. Each of two unlike sites was calculated.", "No site between the atoms was calculated. Each relaxation kept its starting symmetry, so a lower form with less would have been missed. Zero-point motion and the entropy of vibrations are left out.", "Only the kinds of vacancy beside the solute were calculated, and the host's commonest may be another."], "caution": "The crystal's structure or ground state is in some doubt; see the notes after the results.", "values": {"replaces": "Si", "heat_of_solution_from_its_element_eV": 1.22, "chemical_potential_of_the_replaced_atom_for_that_heat_from_its_element_eV": 0.0, "heat_of_solution_at_saturation_eV": 2.16, "change_of_volume_Å3_per_solute_atom": 5.1, "strongest_binding_with_a_neighbouring_vacancy_eV": 0.26, "that_vacancy_is_of": "Si"}, "structure": {"origin_choice": 2, "cell": {"a": 4.01, "c": 14.324}, "sites": [["Y", "4a", 0, 0.75, 0.125], ["Si", "8e", 0, 0.25, 0.2922]], "relaxed_in": "r²SCAN", "starting_structure": "a calculated one from the Materials Project"}, "ground_state": {"method": "r²SCAN", "program": "dft", "energy_above_hull_meV_per_atom": 78, "magnetic_order": "none"}, "notes_on_the_results": {"notes": ["Its heat of solution on Si is 1.22 eV, counted from bcc W (space group Im-3m). That is for the growth of the host that favours the solute most, with a chemical potential, counted from the element at 0 K, of 0.00 eV for Si, in equilibrium with solid Y₃Si₅ from our own calculations. It would be 3.54 eV on Y, in the growth that favours each. At saturation the heat on Si is 2.16 eV, with chemical potentials, counted from the elements at 0 K, of −0.94 eV for W and 0.00 eV for Si, in equilibrium with solid Y₃Si₅ from our own calculations and solid WSi₂ from the Materials Project. That heat depends on how stable solid Y₃Si₅ really is, for which only a predicted structure was used. The higher that is, the less dissolves. The host lies 78 meV per atom above its competing phases, which set the chemical potentials. Its own atoms' are on average that much higher, and one element's may be several times that, which would shift the heats.", "Relaxing moves the nearest atoms: 3 Si by 0.01 Å outwards on average. By the cell's stress and the host's bulk modulus, each atom of W would swell the crystal by 5.1 Å³, or 27% of a mean atom's volume. The W has next to no moment.", "Its binding energy with a vacancy of Si at 2.37 Å is 0.26 eV, so they attract. There the W, which is on Si, moves 1.19 Å towards the empty site, which is 50% of the way. With other neighbours it is −0.08 eV for Si at 2.34 Å. Each is counted from the solute and the vacancy in cells of their own, with every cell corrected for its strain.", "The remaining notes are on the crystal's structure and ground state.", "Learned potentials relaxed some other structures of this formula and put them higher, and DFT didn't calculate them, so one may still be lower."]}, "run_times": {"this_property": ["Choice of a supercell: 2 s on 16 vCPUs (Intel Xeon).", "r²SCAN single point, 3 runs (6 atoms, 1,152 k-points): 6 to 14 s each on 4 vCPUs, summing to 32 s.", "r²SCAN single point, 9 runs: from 27 s (54 atoms, 16 k-points, spin-polarised) to 1.7 min (53 atoms, 128 k-points) on 16 vCPUs (AMD EPYC), summing to 9.8 min.", "r²SCAN relaxation in a fixed cell, 10 runs (16 k-points): from 18 s (54 atoms, 4 steps) to 77 s (54 atoms, 5 steps) on 16 vCPUs, summing to 6.9 min.", "Together these used 4.5 vCPU-hours.", "Its runs, timed or not, include those on the perfect crystal, but not any shared ones behind its elements' energies and its competing phases."]}}